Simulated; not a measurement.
{"material": "TaPt₃ on ZnO(10-10)", "family": "contacts to zinc oxide and gallium oxide", "design": {"semiconductor": "ZnO", "face": "(10-10)", "contact": "TaPt3"}, "name": "TaPt₃ on ZnO(10-10)", "semiconductor": "ZnO", "semiconductor_face": "(10-10)", "contact": "TaPt3", "contact_structure": "relaxed from COD 1523695", "contact_space_group": "P2_1/m", "spin": "none, so any magnetic order is left out", "terminating_element": null, "segregated_element": null, "method": "Periodic cells of alternating semiconductor and contact, each with two interfaces and its own orientation of the contact, which takes the strain. The learned potential PET-MAD chose each cell's endings and arrangement. Our DFT code then relaxed all but the semiconductor's middle in r²SCAN (PAW, 480 eV). A barrier joins r²SCAN's Fermi level to the bulk's HSE06 band edges through the electrostatic potential in that middle, with spin–orbit coupling in the valence edge. It and the interface energy are means of the cell's two interfaces. The interface energy is against the bulk semiconductor and the strained contact, whose strain energy is the learned potential's, at the chemical potentials given, which are in the middle of any range that is left free, and against the pure element for any added atoms. That with no reservoir has each cell at the potentials that favour it least, of those that the two crystals allow. A relaxation has settled once its forces are under 0.12 eV/Å and the next step promises under 0.03 eV, or once they are under 0.35 eV/Å and two steps have gained under 0.03 eV.", "check_against_measurements": {"summary": "This method failed its comparison with measurements on such contacts. Against published electron barriers of 28 contacts on ZnO and β-Ga₂O₃, it was 0.57 eV off (root mean square), and 0.28 eV too low on average. The difference between two contacts was 0.75 eV off, which is worse than the 0.25 eV of predicting none, as it makes barriers vary with the metal far more than measured ones do. Compounds and interface energies are unchecked. That comparison came before the search was made to favour stoichiometric faces, and a rerun of most of its cases was still worse than predicting none. The calculated gaps of ZnO and β-Ga₂O₃ are only 2.50 and 4.19 eV, against a measured 3.35 (as quoted in Allen's thesis, University of Canterbury, 2008) and 4.88 (as quoted by Mock et al., Physical Review B 96, 245205, 2017), so hole barriers are probably too low. So these values are this method's, and aren't known to be a real contact's.", "properties": {}}, "notes": ["every interface is clean and at 0 K; the search lets the outer 3 to 4 Å of each crystal mix, which for a reactive metal can take up most or all of the contact, as that may be only 11 Å thick", "the search is short and can miss the lowest arrangement, and the barriers have no image lowering or band bending", "the k-mesh is shifted to leave out the zone's centre, so states at a band's very edge aren't sampled; a negative barrier means that the Fermi level lies in the band, and its size is rough", "VASP supplied the band edges' small steps from the k-mesh to the true extrema, and the spin–orbit shift", "in choosing the cells, any more or less O than a stoichiometric face has was priced at whichever end of the semiconductor's range of chemical potentials favours it least"], "caution": "Some of these results are doubtful; see the notes after them.", "electron_barrier_eV": -0.16, "hole_barrier_eV": 2.66, "hse06_band_gap_eV": 2.5, "interface_energy_J_per_m2": 1.08, "interface_energy_with_no_reservoir_J_per_m2": 1.27, "values_are": "means over the cells", "cells_without_a_result": 0, "barrier_standard_error_eV": 0.16, "barrier_standard_error_is": "from the 0.27 eV by which such a contact's cells usually scatter", "chemical_potentials_against_the_elements_eV": {"Zn": -1.64, "O": -1.64, "Ta": -1.54, "Pt": -0.51}, "cells": [{"contact_face": "(100)", "contact_strains_percent": [4.2, -6.1], "area_angstrom2": 50.8, "formula": "O48Pt40Ta14Zn48", "electron_barrier_eV": -0.05, "hole_barrier_eV": 2.55, "interface_energy_J_per_m2": 0.97, "k_mesh": [6, 4, 1], "largest_force_eV_per_angstrom": 0.062, "relaxation_settled": true, "thickest_mixed_layer_angstrom": 0.0, "contact_atoms": 54, "contact_atoms_over_3.6_angstrom_from_the_semiconductors": 38, "structure_from_the_learned_potential": {"lattice_angstrom": [[0.0, 5.226, 0.0], [-9.716, 0.0, 0.0], [-2.357, -2.062, 39.809]], "species": ["Pt", "Pt", "Pt", "Ta", "Pt", "Pt", "Ta", "Pt", "Pt", "Pt", "Pt", "Ta", "Pt", "Ta", "Zn", "Zn", "Zn", "O", "O", "O", "O", "O", "Zn", "O", "Zn", "Zn", "Zn", "O", "Zn", "O", "O", "Zn", "Zn", "O", "Zn", "O", "Zn", "O", "Zn", "O", "Zn", "O", "Zn", "O", "Zn", "O", "Zn", "O", "Zn", "O", "Zn", "O", "Zn", "O", "Zn", "O", "Zn", "O", "Zn", "O", "Zn", "O", "Zn", "O", "Zn", "O", "Zn", "O", "Zn", "O", "Zn", "O", "Zn", "O", "Zn", "O", "Zn", "O", "Zn", "O", "Zn", "Zn", "Zn", "O", "O", "O", "Zn", "O", "Zn", "Zn", "O", "O", "Zn", "O", "O", "Zn", "O", "Zn", "Zn", "O", "Zn", "Zn", "O", "O", "O", "Zn", "O", "O", "Zn", "Zn", "Ta", "Pt", "Ta", "Pt", "Pt", "Pt", "Pt", "Pt", "Pt", "Pt", "Ta", "Pt", "Pt", "Pt", "Ta", "Pt", "Pt", "Ta", "Pt", "Pt", "Ta", "Pt", "Pt", "Pt", "Pt", "Pt", "Pt", "Ta", "Pt", "Pt", "Ta", "Pt", "Pt", "Ta", "Pt", "Pt", "Ta", "Pt", "Pt", "Pt"], "cartesian_positions_angstrom": [[-7.751, 3.892, -14.13], [-7.79, 1.252, -13.962], [-5.224, 0.076, -13.613], [-5.38, 2.672, -13.573], [-2.896, 3.885, -13.366], [-2.541, 1.241, -12.932], [-0.225, 2.524, -12.929], [-9.523, 5.107, -12.268], [-7.672, 2.845, -11.572], [-4.805, 1.478, -11.28], [-4.808, 4.058, -11.224], [-7.105, 0.231, -11.001], [-1.794, 3.396, -10.997], [-1.739, 0.721, -10.312], [-9.413, 2.896, -9.586], [-6.364, 2.792, -9.435], [-3.574, 2.795, -9.287], [-7.205, 0.337, -9.206], [-0.31, 0.903, -9.17], [-3.153, 0.705, -9.09], [-9.641, 3.297, -7.625], [-6.449, 3.174, -7.54], [-9.705, 0.027, -7.437], [-3.262, 3.242, -7.436], [-6.536, 5.159, -7.395], [-3.24, 5.199, -7.279], [-1.543, 2.628, -6.625], [-4.927, 0.596, -6.53], [-8.106, 2.605, -6.579], [-8.119, 0.638, -6.491], [-1.599, 0.651, -6.486], [-4.874, 2.57, -6.507], [-4.864, -0.007, -4.625], [-4.86, 3.242, -4.677], [-1.611, -0.011, -4.631], [-1.611, 3.236, -4.728], [-8.102, -0.008, -4.629], [-8.093, 3.237, -4.713], [-6.478, 2.62, -3.74], [-6.478, 0.64, -3.74], [-3.239, 2.62, -3.74], [-3.239, 0.64, -3.74], [0.0, 2.62, -3.74], [0.0, 0.64, -3.74], [-3.239, 0.008, -1.87], [-3.239, 3.253, -1.87], [0.0, 0.008, -1.87], [0.0, 3.253, -1.87], [-6.478, 0.008, -1.87], [-6.478, 3.253, -1.87], [-4.858, 2.62, -0.935], [-4.858, 0.64, -0.935], [-1.619, 2.62, -0.935], [-1.619, 0.64, -0.935], [-8.097, 2.62, -0.935], [-8.097, 0.64, -0.935], [-1.619, 0.008, 0.935], [-1.619, 3.253, 0.935], [-8.097, 0.008, 0.935], [-8.097, 3.253, 0.935], [-4.858, 0.008, 0.935], [-4.858, 3.253, 0.935], [-3.239, 2.62, 1.87], [-3.239, 0.64, 1.87], [0.0, 2.62, 1.87], [0.0, 0.64, 1.87], [-6.478, 2.62, 1.87], [-6.478, 0.64, 1.87], [0.0, 0.008, 3.74], [0.0, 3.253, 3.74], [-6.478, 0.008, 3.74], [-6.478, 3.253, 3.74], [-3.239, 0.008, 3.74], [-3.239, 3.253, 3.74], [-1.618, 2.617, 4.654], [-1.622, 0.636, 4.686], [-8.094, 2.619, 4.651], [-8.094, 0.639, 4.678], [-4.861, 2.612, 4.645], [-4.861, 0.632, 4.69], [-8.072, 5.222, 6.524], [-1.64, 5.226, 6.542], [-4.878, 5.221, 6.545], [-4.877, 3.244, 6.52], [-8.068, 3.245, 6.533], [-1.602, 3.243, 6.543], [-3.251, 2.598, 7.392], [-9.705, 0.628, 7.446], [-9.685, 2.606, 7.42], [-6.467, 2.6, 7.464], [-3.263, 0.62, 7.5], [-6.485, 0.615, 7.541], [-9.677, 5.199, 9.27], [-3.269, 3.243, 9.256], [-9.615, 3.227, 9.328], [-3.31, 5.212, 9.365], [-6.447, 3.222, 9.348], [-6.501, 5.196, 9.395], [-1.606, 2.613, 10.033], [-1.598, 0.647, 10.143], [-4.835, 2.58, 10.241], [-8.037, 2.597, 10.3], [-8.14, 0.612, 10.366], [-4.922, 0.606, 10.408], [-1.719, 3.307, 11.854], [-1.423, 0.237, 11.993], [-4.46, 3.28, 12.027], [-7.543, 3.217, 12.132], [-8.404, 0.162, 12.206], [-4.962, 0.093, 12.297], [-3.008, 3.17, 13.201], [-3.032, 0.622, 13.794], [-7.616, 3.096, 13.956], [-0.306, 1.768, 14.073], [-0.306, 4.409, 14.111], [-7.512, 0.512, 14.476], [-5.157, 4.441, 14.876], [-5.194, 1.83, 14.899], [-2.424, 4.404, 16.057], [-2.403, 1.821, 16.114], [-9.612, 0.498, 16.472], [0.059, 3.105, 16.461], [-7.133, 4.41, 16.915], [-7.134, 1.811, 16.935], [-4.578, 0.508, 17.308], [-4.607, 3.122, 17.301], [-1.95, 0.492, 18.441], [-1.914, 3.113, 18.492], [-9.113, 4.42, 18.898], [-9.116, 1.808, 18.904], [-6.59, 3.11, 19.313], [-6.616, 0.498, 19.322], [-4.121, 1.802, 19.732], [-4.121, 4.418, 19.732], [-1.418, 1.807, 20.908], [-1.427, 4.425, 20.905], [-8.661, 3.124, 21.325], [-8.667, 0.509, 21.366], [-6.158, 4.428, 21.739], [-6.144, 1.808, 21.751], [-3.601, 0.485, 22.184], [-3.599, 3.1, 22.178], [-0.963, 0.493, 23.33], [-0.98, 3.118, 23.309], [-8.166, 4.44, 23.772], [-8.104, 1.831, 23.757], [-5.625, 3.1, 24.122], [-5.629, 0.432, 24.206], [-3.13, 1.784, 24.586], [-3.135, 4.378, 24.604]]}, "structure_relaxed_in_r2scan": {"lattice_angstrom": [[0.0, 5.226, 0.0], [-9.716, 0.0, 0.0], [-2.273, -2.038, 39.74]], "species": ["Pt", "Pt", "Pt", "Ta", "Pt", "Pt", "Ta", "Pt", "Pt", "Pt", "Pt", "Ta", "Pt", "Ta", "Zn", "Zn", "Zn", "O", "O", "O", "O", "O", "Zn", "O", "Zn", "Zn", "Zn", "O", "Zn", "O", "O", "Zn", "Zn", "O", "Zn", "O", "Zn", "O", "Zn", "O", "Zn", "O", "Zn", "O", "Zn", "O", "Zn", "O", "Zn", "O", "Zn", "O", "Zn", "O", "Zn", "O", "Zn", "O", "Zn", "O", "Zn", "O", "Zn", "O", "Zn", "O", "Zn", "O", "Zn", "O", "Zn", "O", "Zn", "O", "Zn", "O", "Zn", "O", "Zn", "O", "Zn", "Zn", "Zn", "O", "O", "O", "Zn", "O", "Zn", "Zn", "O", "O", "Zn", "O", "O", "Zn", "O", "Zn", "Zn", "O", "Zn", "Zn", "O", "O", "O", "Zn", "O", "O", "Zn", "Zn", "Ta", "Pt", "Ta", "Pt", "Pt", "Pt", "Pt", "Pt", "Pt", "Pt", "Ta", "Pt", "Pt", "Pt", "Ta", "Pt", "Pt", "Ta", "Pt", "Pt", "Ta", "Pt", "Pt", "Pt", "Pt", "Pt", "Pt", "Ta", "Pt", "Pt", "Ta", "Pt", "Pt", "Ta", "Pt", "Pt", "Ta", "Pt", "Pt", "Pt"], "cartesian_positions_angstrom": [[-7.79, 3.882, -14.154], [-7.822, 1.242, -13.924], [-5.258, 0.059, -13.612], [-5.454, 2.654, -13.601], [-2.968, 3.864, -13.353], [-2.476, 1.224, -12.84], [-0.222, 2.544, -12.922], [-9.528, 5.144, -12.258], [-7.649, 2.85, -11.595], [-4.772, 1.488, -11.322], [-4.803, 4.064, -11.214], [-7.075, 0.241, -11.023], [-1.788, 3.457, -11.012], [-1.731, 0.755, -10.282], [-9.371, 2.888, -9.626], [-6.364, 2.832, -9.456], [-3.57, 2.86, -9.3], [-7.147, 0.331, -9.219], [-0.281, 0.93, -9.154], [-3.149, 0.794, -9.069], [-9.64, 3.308, -7.625], [-6.451, 3.181, -7.538], [-9.698, 0.03, -7.45], [-3.262, 3.271, -7.42], [-6.528, 5.172, -7.414], [-3.234, 5.225, -7.295], [-1.538, 2.638, -6.646], [-4.926, 0.611, -6.524], [-8.11, 2.613, -6.59], [-8.112, 0.647, -6.488], [-1.593, 0.666, -6.478], [-4.872, 2.586, -6.514], [-4.864, -0.003, -4.64], [-4.862, 3.246, -4.668], [-1.61, -0.011, -4.645], [-1.611, 3.236, -4.72], [-8.103, -0.006, -4.644], [-8.093, 3.24, -4.703], [-6.478, 2.62, -3.74], [-6.478, 0.64, -3.74], [-3.239, 2.62, -3.74], [-3.239, 0.64, -3.74], [0.0, 2.62, -3.74], [0.0, 0.64, -3.74], [-3.239, 0.008, -1.87], [-3.239, 3.253, -1.87], [0.0, 0.008, -1.87], [0.0, 3.253, -1.87], [-6.478, 0.008, -1.87], [-6.478, 3.253, -1.87], [-4.858, 2.62, -0.935], [-4.858, 0.64, -0.935], [-1.619, 2.62, -0.935], [-1.619, 0.64, -0.935], [-8.097, 2.62, -0.935], [-8.097, 0.64, -0.935], [-1.619, 0.008, 0.935], [-1.619, 3.253, 0.935], [-8.097, 0.008, 0.935], [-8.097, 3.253, 0.935], [-4.858, 0.008, 0.935], [-4.858, 3.253, 0.935], [-3.239, 2.62, 1.87], [-3.239, 0.64, 1.87], [0.0, 2.62, 1.87], [0.0, 0.64, 1.87], [-6.478, 2.62, 1.87], [-6.478, 0.64, 1.87], [0.0, 0.008, 3.74], [0.0, 3.253, 3.74], [-6.478, 0.008, 3.74], [-6.478, 3.253, 3.74], [-3.239, 0.008, 3.74], [-3.239, 3.253, 3.74], [-1.617, 2.617, 4.671], [-1.623, 0.634, 4.688], [-8.094, 2.618, 4.666], [-8.094, 0.637, 4.675], [-4.861, 2.612, 4.659], [-4.861, 0.631, 4.688], [-8.076, 5.22, 6.535], [-1.651, 5.226, 6.562], [-4.88, 5.218, 6.558], [-4.883, 3.24, 6.523], [-8.078, 3.241, 6.538], [-1.608, 3.24, 6.549], [-3.258, 2.595, 7.419], [-9.708, 0.626, 7.447], [-9.691, 2.605, 7.457], [-6.474, 2.599, 7.492], [-3.273, 0.616, 7.518], [-6.489, 0.613, 7.544], [-9.695, 5.198, 9.283], [-3.284, 3.246, 9.262], [-9.63, 3.223, 9.351], [-3.343, 5.212, 9.416], [-6.466, 3.22, 9.363], [-6.504, 5.195, 9.417], [-1.63, 2.619, 10.092], [-1.616, 0.648, 10.147], [-4.849, 2.584, 10.288], [-8.049, 2.593, 10.355], [-8.151, 0.603, 10.369], [-4.952, 0.614, 10.452], [-1.753, 3.336, 11.883], [-1.426, 0.211, 12.002], [-4.476, 3.348, 12.018], [-7.597, 3.203, 12.179], [-8.423, 0.11, 12.21], [-5.064, 0.124, 12.383], [-3.068, 3.187, 13.247], [-3.041, 0.656, 13.781], [-7.631, 3.094, 14.032], [-0.314, 1.767, 14.039], [-0.328, 4.406, 14.091], [-7.451, 0.513, 14.413], [-5.133, 4.458, 14.88], [-5.192, 1.85, 14.891], [-2.438, 4.416, 16.011], [-2.398, 1.839, 16.092], [-9.538, 0.508, 16.42], [0.012, 3.117, 16.444], [-7.13, 4.424, 16.868], [-7.146, 1.822, 16.879], [-4.53, 0.52, 17.306], [-4.62, 3.13, 17.293], [-1.917, 0.492, 18.35], [-1.947, 3.116, 18.464], [-9.092, 4.423, 18.841], [-9.097, 1.816, 18.855], [-6.592, 3.119, 19.265], [-6.587, 0.507, 19.274], [-4.107, 1.813, 19.699], [-4.11, 4.426, 19.708], [-1.398, 1.819, 20.838], [-1.402, 4.439, 20.829], [-8.651, 3.134, 21.267], [-8.623, 0.517, 21.306], [-6.15, 4.427, 21.7], [-6.112, 1.805, 21.708], [-3.574, 0.492, 22.162], [-3.541, 3.108, 22.15], [-0.903, 0.503, 23.219], [-0.955, 3.126, 23.234], [-8.156, 4.444, 23.733], [-8.037, 1.84, 23.69], [-5.556, 3.072, 24.048], [-5.607, 0.384, 24.202], [-3.077, 1.798, 24.552], [-3.078, 4.391, 24.563]]}}, {"contact_face": "(001)", "contact_strains_percent": [-0.7, -6.1], "area_angstrom2": 50.8, "formula": "O54Pt36Ta12Zn54", "electron_barrier_eV": -0.15, "hole_barrier_eV": 2.65, "interface_energy_J_per_m2": 1.07, "k_mesh": [6, 4, 1], "largest_force_eV_per_angstrom": 0.108, "relaxation_settled": true, "thickest_mixed_layer_angstrom": 0.0, "contact_atoms": 48, "contact_atoms_over_3.6_angstrom_from_the_semiconductors": 32, "structure_from_the_learned_potential": {"lattice_angstrom": [[0.0, 5.226, 0.0], [-9.716, 0.0, 0.0], [1.514, 0.007, 40.353]], "species": ["Ta", "Pt", "Ta", "Pt", "Pt", "Pt", "Pt", "Pt", "Pt", "Pt", "Pt", "Pt", "Pt", "Pt", "Ta", "Ta", "Zn", "Zn", "O", "O", "Zn", "O", "O", "O", "Zn", "O", "Zn", "Zn", "Zn", "O", "O", "Zn", "Zn", "O", "O", "O", "O", "Zn", "Zn", "Zn", "O", "O", "O", "Zn", "Zn", "Zn", "Zn", "O", "Zn", "O", "Zn", "O", "Zn", "O", "Zn", "O", "Zn", "O", "Zn", "O", "Zn", "O", "Zn", "O", "Zn", "O", "Zn", "O", "Zn", "O", "Zn", "O", "Zn", "O", "Zn", "O", "Zn", "O", "Zn", "O", "Zn", "O", "Zn", "O", "Zn", "O", "Zn", "O", "Zn", "O", "Zn", "O", "Zn", "O", "Zn", "Zn", "Zn", "O", "O", "O", "Zn", "Zn", "Zn", "O", "O", "O", "Zn", "O", "Zn", "O", "O", "Zn", "Zn", "Zn", "O", "Zn", "O", "O", "O", "Zn", "O", "O", "Zn", "Zn", "Ta", "Ta", "Pt", "Pt", "Pt", "Pt", "Pt", "Pt", "Pt", "Pt", "Pt", "Pt", "Ta", "Pt", "Pt", "Ta", "Pt", "Pt", "Pt", "Pt", "Pt", "Pt", "Ta", "Ta", "Ta", "Ta", "Pt", "Pt", "Pt", "Pt", "Pt", "Pt"], "cartesian_positions_angstrom": [[-1.624, 3.02, -16.685], [-6.477, 0.395, -16.687], [-6.492, 3.018, -16.667], [-4.036, 4.33, -16.695], [-4.05, 1.697, -16.692], [-1.601, 0.401, -16.668], [-8.906, 4.328, -16.63], [-8.914, 1.701, -16.616], [-2.398, 1.717, -14.428], [-7.192, 1.708, -14.413], [-4.806, 3.048, -14.383], [-2.387, 4.329, -14.362], [-7.222, 4.318, -14.35], [-9.689, 3.071, -14.176], [-4.832, 0.393, -13.887], [-0.033, 0.473, -13.351], [-8.024, 2.8, -12.236], [-1.662, 2.828, -12.234], [-8.364, 0.636, -12.063], [-4.787, 0.559, -12.043], [-4.94, 2.652, -12.026], [-1.275, 0.62, -11.968], [-8.082, 3.216, -10.352], [-1.645, 3.209, -10.343], [-8.112, 5.201, -10.238], [-4.875, 3.185, -10.228], [-4.854, 5.165, -10.176], [-1.603, 5.185, -10.169], [-9.718, 2.575, -9.388], [-6.489, 0.587, -9.34], [-3.232, 0.586, -9.317], [-3.213, 2.558, -9.321], [-6.528, 2.56, -9.308], [-9.701, 0.606, -9.282], [-0.002, 3.216, -7.526], [-6.488, 3.221, -7.482], [-3.235, 3.217, -7.488], [-6.486, 5.201, -7.434], [-9.712, 5.196, -7.415], [-3.237, 5.196, -7.416], [-4.864, 0.618, -6.543], [-1.619, 0.617, -6.529], [-8.093, 0.62, -6.527], [-1.607, 2.597, -6.537], [-8.116, 2.599, -6.533], [-4.861, 2.599, -6.532], [-4.859, 0.003, -4.65], [-4.858, 3.248, -4.687], [-1.619, -0.001, -4.642], [-1.618, 3.245, -4.69], [-8.096, -0.0, -4.642], [-8.099, 3.246, -4.688], [-6.478, 2.62, -3.74], [-6.478, 0.64, -3.74], [-3.239, 2.62, -3.74], [-3.239, 0.64, -3.74], [0.0, 2.62, -3.74], [0.0, 0.64, -3.74], [-3.239, 0.008, -1.87], [-3.239, 3.253, -1.87], [0.0, 0.008, -1.87], [0.0, 3.253, -1.87], [-6.478, 0.008, -1.87], [-6.478, 3.253, -1.87], [-4.858, 2.62, -0.935], [-4.858, 0.64, -0.935], [-1.619, 2.62, -0.935], [-1.619, 0.64, -0.935], [-8.097, 2.62, -0.935], [-8.097, 0.64, -0.935], [-1.619, 0.008, 0.935], [-1.619, 3.253, 0.935], [-8.097, 0.008, 0.935], [-8.097, 3.253, 0.935], [-4.858, 0.008, 0.935], [-4.858, 3.253, 0.935], [-3.239, 2.62, 1.87], [-3.239, 0.64, 1.87], [0.0, 2.62, 1.87], [0.0, 0.64, 1.87], [-6.478, 2.62, 1.87], [-6.478, 0.64, 1.87], [0.0, 0.008, 3.74], [0.0, 3.253, 3.74], [-6.478, 0.008, 3.74], [-6.478, 3.253, 3.74], [-3.239, 0.008, 3.74], [-3.239, 3.253, 3.74], [-1.619, 2.614, 4.644], [-1.62, 0.633, 4.69], [-8.096, 2.618, 4.651], [-8.098, 0.636, 4.687], [-4.859, 2.615, 4.643], [-4.856, 0.636, 4.685], [-4.841, 5.218, 6.532], [-8.099, 5.218, 6.534], [-1.631, 5.216, 6.54], [-4.864, 3.24, 6.526], [-1.619, 3.236, 6.528], [-8.095, 3.237, 6.542], [-3.244, 2.592, 7.414], [-0.004, 2.591, 7.42], [-6.472, 2.598, 7.434], [-6.469, 0.618, 7.478], [-0.005, 0.612, 7.494], [-3.238, 0.612, 7.524], [-6.43, 5.187, 9.304], [-3.256, 3.233, 9.278], [-0.024, 5.183, 9.331], [-0.01, 3.21, 9.318], [-6.472, 3.213, 9.338], [-3.238, 5.201, 9.387], [-1.64, 2.585, 10.17], [-8.104, 2.567, 10.179], [-8.077, 0.587, 10.236], [-4.845, 2.605, 10.23], [-4.876, 0.62, 10.346], [-1.597, 0.608, 10.348], [-1.98, 3.233, 11.97], [-7.969, 0.058, 12.035], [-8.194, 3.189, 12.045], [-4.609, 3.269, 12.054], [-4.934, 0.211, 12.23], [-1.588, 0.241, 12.241], [-3.228, 3.102, 13.345], [-8.154, 3.022, 13.887], [-3.294, 0.478, 14.179], [-5.763, 1.72, 14.345], [-0.875, 1.73, 14.372], [-8.18, 0.452, 14.388], [-5.794, 4.337, 14.403], [-0.871, 4.345, 14.433], [-4.073, 4.327, 16.609], [-4.084, 1.728, 16.63], [-1.673, 3.026, 16.669], [-6.513, 3.02, 16.677], [-6.498, 0.416, 16.664], [-8.937, 4.323, 16.694], [-8.953, 1.729, 16.701], [-1.65, 0.418, 16.691], [-7.376, 4.329, 19.001], [-2.532, 4.329, 18.984], [-7.379, 1.723, 19.006], [-2.531, 1.724, 18.992], [-0.128, 0.414, 19.025], [-4.978, 0.413, 18.993], [-0.119, 3.029, 19.024], [-4.97, 3.028, 19.011], [-6.502, 0.414, 21.342], [-1.637, 0.414, 21.333], [-6.493, 3.026, 21.356], [-1.627, 3.026, 21.331], [-8.94, 1.716, 21.369], [-4.094, 1.716, 21.349], [-8.938, 4.336, 21.363], [-4.09, 4.336, 21.345]]}, "structure_relaxed_in_r2scan": {"lattice_angstrom": [[0.0, 5.226, 0.0], [-9.716, 0.0, 0.0], [1.501, 0.002, 40.323]], "species": ["Ta", "Pt", "Ta", "Pt", "Pt", "Pt", "Pt", "Pt", "Pt", "Pt", "Pt", "Pt", "Pt", "Pt", "Ta", "Ta", "Zn", "Zn", "O", "O", "Zn", "O", "O", "O", "Zn", "O", "Zn", "Zn", "Zn", "O", "O", "Zn", "Zn", "O", "O", "O", "O", "Zn", "Zn", "Zn", "O", "O", "O", "Zn", "Zn", "Zn", "Zn", "O", "Zn", "O", "Zn", "O", "Zn", "O", "Zn", "O", "Zn", "O", "Zn", "O", "Zn", "O", "Zn", "O", "Zn", "O", "Zn", "O", "Zn", "O", "Zn", "O", "Zn", "O", "Zn", "O", "Zn", "O", "Zn", "O", "Zn", "O", "Zn", "O", "Zn", "O", "Zn", "O", "Zn", "O", "Zn", "O", "Zn", "O", "Zn", "Zn", "Zn", "O", "O", "O", "Zn", "Zn", "Zn", "O", "O", "O", "Zn", "O", "Zn", "O", "O", "Zn", "Zn", "Zn", "O", "Zn", "O", "O", "O", "Zn", "O", "O", "Zn", "Zn", "Ta", "Ta", "Pt", "Pt", "Pt", "Pt", "Pt", "Pt", "Pt", "Pt", "Pt", "Pt", "Ta", "Pt", "Pt", "Ta", "Pt", "Pt", "Pt", "Pt", "Pt", "Pt", "Ta", "Ta", "Ta", "Ta", "Pt", "Pt", "Pt", "Pt", "Pt", "Pt"], "cartesian_positions_angstrom": [[-1.586, 3.034, -16.663], [-6.46, 0.401, -16.659], [-6.474, 3.028, -16.649], [-4.019, 4.348, -16.67], [-4.039, 1.709, -16.68], [-1.586, 0.413, -16.658], [-8.885, 4.347, -16.604], [-8.894, 1.712, -16.589], [-2.417, 1.732, -14.435], [-7.206, 1.721, -14.389], [-4.797, 3.059, -14.372], [-2.402, 4.336, -14.357], [-7.224, 4.326, -14.314], [-9.696, 3.094, -14.152], [-4.85, 0.403, -13.964], [-0.032, 0.479, -13.376], [-8.031, 2.792, -12.229], [-1.647, 2.794, -12.242], [-8.378, 0.665, -12.049], [-4.774, 0.542, -12.102], [-4.983, 2.621, -12.042], [-1.265, 0.668, -11.962], [-8.087, 3.221, -10.342], [-1.646, 3.215, -10.347], [-8.123, 5.208, -10.253], [-4.881, 3.18, -10.247], [-4.852, 5.163, -10.237], [-1.598, 5.193, -10.2], [-9.725, 2.575, -9.393], [-6.482, 0.586, -9.356], [-3.239, 0.585, -9.333], [-3.219, 2.558, -9.337], [-6.527, 2.56, -9.312], [-9.704, 0.612, -9.27], [-0.004, 3.216, -7.519], [-6.489, 3.222, -7.479], [-3.237, 3.217, -7.493], [-6.483, 5.203, -7.459], [-9.713, 5.196, -7.42], [-3.238, 5.197, -7.444], [-4.863, 0.618, -6.547], [-1.626, 0.617, -6.53], [-8.088, 0.62, -6.529], [-1.612, 2.596, -6.543], [-8.116, 2.597, -6.537], [-4.86, 2.598, -6.539], [-4.859, 0.003, -4.662], [-4.858, 3.247, -4.684], [-1.62, -0.002, -4.653], [-1.618, 3.244, -4.686], [-8.095, -0.0, -4.653], [-8.099, 3.246, -4.682], [-6.478, 2.62, -3.74], [-6.478, 0.64, -3.74], [-3.239, 2.62, -3.74], [-3.239, 0.64, -3.74], [0.0, 2.62, -3.74], [0.0, 0.64, -3.74], [-3.239, 0.008, -1.87], [-3.239, 3.253, -1.87], [0.0, 0.008, -1.87], [0.0, 3.253, -1.87], [-6.478, 0.008, -1.87], [-6.478, 3.253, -1.87], [-4.858, 2.62, -0.935], [-4.858, 0.64, -0.935], [-1.619, 2.62, -0.935], [-1.619, 0.64, -0.935], [-8.097, 2.62, -0.935], [-8.097, 0.64, -0.935], [-1.619, 0.008, 0.935], [-1.619, 3.253, 0.935], [-8.097, 0.008, 0.935], [-8.097, 3.253, 0.935], [-4.858, 0.008, 0.935], [-4.858, 3.253, 0.935], [-3.239, 2.62, 1.87], [-3.239, 0.64, 1.87], [0.0, 2.62, 1.87], [0.0, 0.64, 1.87], [-6.478, 2.62, 1.87], [-6.478, 0.64, 1.87], [0.0, 0.008, 3.74], [0.0, 3.253, 3.74], [-6.478, 0.008, 3.74], [-6.478, 3.253, 3.74], [-3.239, 0.008, 3.74], [-3.239, 3.253, 3.74], [-1.618, 2.613, 4.654], [-1.62, 0.632, 4.686], [-8.096, 2.617, 4.663], [-8.097, 0.636, 4.684], [-4.86, 2.614, 4.654], [-4.856, 0.634, 4.681], [-4.84, 5.216, 6.538], [-8.098, 5.216, 6.54], [-1.625, 5.214, 6.546], [-4.868, 3.238, 6.529], [-1.613, 3.236, 6.53], [-8.094, 3.236, 6.547], [-3.242, 2.59, 7.42], [-0.002, 2.591, 7.448], [-6.474, 2.597, 7.46], [-6.467, 0.617, 7.478], [-0.002, 0.61, 7.5], [-3.235, 0.611, 7.519], [-6.43, 5.183, 9.31], [-3.252, 3.235, 9.269], [-0.017, 5.181, 9.347], [-0.002, 3.207, 9.336], [-6.479, 3.209, 9.356], [-3.229, 5.198, 9.393], [-1.643, 2.591, 10.204], [-8.105, 2.56, 10.243], [-8.069, 0.577, 10.257], [-4.835, 2.606, 10.248], [-4.869, 0.62, 10.339], [-1.593, 0.612, 10.353], [-1.992, 3.288, 11.964], [-7.934, 0.018, 12.053], [-8.2, 3.168, 12.107], [-4.594, 3.292, 12.045], [-4.934, 0.192, 12.227], [-1.606, 0.197, 12.248], [-3.227, 3.104, 13.376], [-8.132, 3.025, 13.969], [-3.282, 0.494, 14.155], [-5.756, 1.723, 14.314], [-0.86, 1.733, 14.366], [-8.186, 0.456, 14.378], [-5.774, 4.344, 14.386], [-0.85, 4.355, 14.444], [-4.088, 4.332, 16.589], [-4.097, 1.741, 16.611], [-1.68, 3.032, 16.666], [-6.521, 3.021, 16.658], [-6.508, 0.422, 16.653], [-8.942, 4.328, 16.684], [-8.964, 1.742, 16.68], [-1.679, 0.427, 16.671], [-7.386, 4.338, 18.974], [-2.546, 4.34, 18.958], [-7.394, 1.73, 18.982], [-2.546, 1.73, 18.97], [-0.146, 0.422, 19.02], [-4.999, 0.422, 18.996], [-0.122, 3.035, 19.024], [-4.976, 3.035, 19.013], [-6.503, 0.42, 21.315], [-1.64, 0.42, 21.307], [-6.478, 3.033, 21.332], [-1.616, 3.034, 21.312], [-8.933, 1.724, 21.372], [-4.092, 1.723, 21.353], [-8.932, 4.341, 21.36], [-4.084, 4.341, 21.346]]}}, {"contact_face": "(10-1)", "contact_strains_percent": [0.2, -6.1], "area_angstrom2": 50.8, "formula": "O50Pt40Ta15Zn50", "electron_barrier_eV": -0.28, "hole_barrier_eV": 2.78, "interface_energy_J_per_m2": 1.21, "rough_electron_barriers_at_the_semiconductors_upper_and_lower_faces_from_the_field_in_its_middle_eV": [0.01, -0.58], "k_mesh": [6, 4, 1], "largest_force_eV_per_angstrom": 0.046, "relaxation_settled": true, "thickest_mixed_layer_angstrom": 1.1, "contact_atoms": 55, "contact_atoms_over_3.6_angstrom_from_the_semiconductors": 36, "structure_from_the_learned_potential": {"lattice_angstrom": [[0.0, 5.226, 0.0], [-9.716, 0.0, 0.0], [-2.905, -1.144, 40.34]], "species": ["Pt", "Ta", "Pt", "Pt", "Pt", "Pt", "Pt", "Pt", "Pt", "Pt", "Pt", "Ta", "Pt", "Ta", "Zn", "Ta", "O", "Zn", "O", "O", "O", "Zn", "Zn", "Zn", "O", "Zn", "O", "Zn", "O", "O", "Zn", "O", "O", "O", "Zn", "Zn", "Zn", "Zn", "O", "Zn", "O", "Zn", "O", "Zn", "O", "Zn", "O", "Zn", "O", "Zn", "O", "Zn", "O", "Zn", "O", "Zn", "O", "Zn", "O", "Zn", "O", "Zn", "O", "Zn", "O", "Zn", "O", "Zn", "O", "Zn", "O", "Zn", "O", "Zn", "O", "Zn", "O", "Zn", "O", "Zn", "O", "Zn", "O", "Zn", "O", "Zn", "Zn", "Zn", "O", "O", "O", "Zn", "O", "Zn", "O", "Zn", "O", "Zn", "O", "O", "Zn", "Zn", "O", "Zn", "O", "Zn", "O", "Zn", "O", "Zn", "O", "O", "Zn", "O", "Zn", "Ta", "Ta", "Pt", "Pt", "Pt", "Pt", "Pt", "Ta", "Pt", "Pt", "Ta", "Pt", "Pt", "Pt", "Pt", "Pt", "Pt", "Pt", "Ta", "Pt", "Ta", "Pt", "Pt", "Ta", "Pt", "Ta", "Pt", "Pt", "Pt", "Pt", "Pt", "Pt", "Pt", "Pt", "Ta", "Pt", "Ta", "Pt", "Pt", "Ta"], "cartesian_positions_angstrom": [[-5.089, 3.001, -14.854], [-5.148, 0.394, -14.835], [-7.581, 4.301, -14.807], [-7.556, 1.716, -14.776], [-0.536, 1.714, -13.943], [-0.54, 4.312, -13.918], [-3.168, 1.683, -13.283], [-3.182, 4.357, -13.229], [-5.928, 4.298, -12.527], [-8.332, 0.425, -12.458], [-5.912, 1.67, -12.364], [-8.397, 3.017, -12.197], [-1.455, 3.043, -11.46], [-1.001, 0.418, -11.417], [-4.065, 2.942, -11.363], [-4.986, 0.219, -10.322], [-8.107, 3.145, -10.178], [-8.12, 5.196, -10.106], [-4.747, 3.675, -9.599], [-0.246, 0.49, -9.502], [-3.485, 0.852, -9.366], [-0.168, 2.618, -9.39], [-6.442, 2.675, -9.318], [-2.726, 2.781, -9.249], [-6.473, 0.613, -9.166], [-0.081, 5.156, -7.515], [-9.712, 3.179, -7.535], [-3.256, 5.228, -7.48], [-3.144, 3.259, -7.423], [-6.494, 3.18, -7.426], [-6.494, 5.124, -7.221], [-8.186, 0.574, -6.577], [-1.639, 0.617, -6.574], [-4.846, 0.619, -6.526], [-4.806, 2.604, -6.551], [-8.127, 2.554, -6.525], [-1.564, 2.585, -6.47], [-4.849, -0.008, -4.619], [-4.855, 3.242, -4.699], [-1.621, 0.012, -4.652], [-1.611, 3.26, -4.664], [-8.11, -0.011, -4.634], [-8.099, 3.236, -4.698], [-6.478, 2.62, -3.74], [-6.478, 0.64, -3.74], [-3.239, 2.62, -3.74], [-3.239, 0.64, -3.74], [0.0, 2.62, -3.74], [0.0, 0.64, -3.74], [-3.239, 0.008, -1.87], [-3.239, 3.253, -1.87], [0.0, 0.008, -1.87], [0.0, 3.253, -1.87], [-6.478, 0.008, -1.87], [-6.478, 3.253, -1.87], [-4.858, 2.62, -0.935], [-4.858, 0.64, -0.935], [-1.619, 2.62, -0.935], [-1.619, 0.64, -0.935], [-8.097, 2.62, -0.935], [-8.097, 0.64, -0.935], [-1.619, 0.008, 0.935], [-1.619, 3.253, 0.935], [-8.097, 0.008, 0.935], [-8.097, 3.253, 0.935], [-4.858, 0.008, 0.935], [-4.858, 3.253, 0.935], [-3.239, 2.62, 1.87], [-3.239, 0.64, 1.87], [0.0, 2.62, 1.87], [0.0, 0.64, 1.87], [-6.478, 2.62, 1.87], [-6.478, 0.64, 1.87], [0.0, 0.008, 3.74], [0.0, 3.253, 3.74], [-6.478, 0.008, 3.74], [-6.478, 3.253, 3.74], [-3.239, 0.008, 3.74], [-3.239, 3.253, 3.74], [-1.62, 2.618, 4.651], [-1.621, 0.637, 4.685], [-8.1, 2.614, 4.638], [-8.103, 0.637, 4.673], [-4.852, 2.617, 4.657], [-4.854, 0.635, 4.69], [-8.15, 5.22, 6.518], [-1.63, 5.218, 6.527], [-4.825, 5.218, 6.542], [-8.113, 3.241, 6.521], [-1.618, 3.24, 6.537], [-4.806, 3.233, 6.556], [-6.473, 2.593, 7.354], [-6.494, 0.62, 7.403], [-0.005, 2.596, 7.439], [-0.034, 0.617, 7.514], [-3.195, 2.592, 7.488], [-3.219, 0.607, 7.543], [-6.563, 5.18, 9.216], [-6.448, 3.208, 9.252], [-9.706, 3.245, 9.309], [-0.12, 5.216, 9.376], [-3.151, 5.178, 9.394], [-3.125, 3.192, 9.422], [-4.812, 2.466, 10.046], [-4.896, 0.504, 10.127], [-8.065, 2.648, 10.133], [-8.154, 0.639, 10.181], [-1.515, 2.61, 10.402], [-1.646, 0.642, 10.527], [-5.278, 5.034, 11.862], [-5.164, 2.947, 11.92], [-0.674, 3.521, 11.994], [-8.365, 0.621, 12.078], [-7.831, 2.721, 12.217], [-1.778, 0.111, 12.468], [-6.214, 2.358, 13.424], [-9.292, 3.462, 13.488], [-3.629, 3.193, 13.646], [-6.794, 5.04, 13.836], [-3.934, 0.57, 13.839], [-9.41, 0.995, 14.353], [-1.698, 4.432, 14.974], [-2.093, 1.864, 15.349], [-7.39, 3.208, 15.753], [-4.899, 1.959, 15.929], [-4.914, 4.522, 15.993], [-7.339, 0.63, 16.306], [-0.196, 3.145, 16.848], [-0.276, 0.533, 16.998], [-2.964, 0.564, 17.572], [-2.92, 3.188, 17.594], [-5.622, 3.159, 18.375], [-5.602, 0.539, 18.417], [-8.066, 1.88, 18.521], [-8.066, 4.445, 18.532], [-1.042, 4.46, 19.228], [-1.061, 1.869, 19.239], [-3.744, 4.493, 19.978], [-3.763, 1.882, 20.007], [-6.416, 1.872, 20.732], [-6.429, 4.481, 20.784], [-8.883, 0.569, 20.835], [-8.892, 3.18, 20.865], [-1.857, 0.562, 21.598], [-1.866, 3.174, 21.604], [-4.514, 0.568, 22.384], [-4.519, 3.18, 22.383], [-7.195, 3.18, 23.165], [-7.195, 0.56, 23.152], [-9.642, 1.867, 23.193], [-9.67, 4.485, 23.258], [-2.614, 4.485, 23.973], [-2.644, 1.87, 24.0], [-5.317, 4.479, 24.751], [-5.312, 1.871, 24.773]]}, "structure_relaxed_in_r2scan": {"lattice_angstrom": [[0.0, 5.226, 0.0], [-9.716, 0.0, 0.0], [-2.921, -1.154, 40.381]], "species": ["Pt", "Ta", "Pt", "Pt", "Pt", "Pt", "Pt", "Pt", "Pt", "Pt", "Pt", "Ta", "Pt", "Ta", "Zn", "Ta", "O", "Zn", "O", "O", "O", "Zn", "Zn", "Zn", "O", "Zn", "O", "Zn", "O", "O", "Zn", "O", "O", "O", "Zn", "Zn", "Zn", "Zn", "O", "Zn", "O", "Zn", "O", "Zn", "O", "Zn", "O", "Zn", "O", "Zn", "O", "Zn", "O", "Zn", "O", "Zn", "O", "Zn", "O", "Zn", "O", "Zn", "O", "Zn", "O", "Zn", "O", "Zn", "O", "Zn", "O", "Zn", "O", "Zn", "O", "Zn", "O", "Zn", "O", "Zn", "O", "Zn", "O", "Zn", "O", "Zn", "Zn", "Zn", "O", "O", "O", "Zn", "O", "Zn", "O", "Zn", "O", "Zn", "O", "O", "Zn", "Zn", "O", "Zn", "O", "Zn", "O", "Zn", "O", "Zn", "O", "O", "Zn", "O", "Zn", "Ta", "Ta", "Pt", "Pt", "Pt", "Pt", "Pt", "Ta", "Pt", "Pt", "Ta", "Pt", "Pt", "Pt", "Pt", "Pt", "Pt", "Pt", "Ta", "Pt", "Ta", "Pt", "Pt", "Ta", "Pt", "Ta", "Pt", "Pt", "Pt", "Pt", "Pt", "Pt", "Pt", "Pt", "Ta", "Pt", "Ta", "Pt", "Pt", "Ta"], "cartesian_positions_angstrom": [[-5.028, 3.014, -14.857], [-5.07, 0.411, -14.889], [-7.537, 4.323, -14.808], [-7.493, 1.736, -14.749], [-0.477, 1.727, -13.95], [-0.487, 4.325, -13.921], [-3.121, 1.7, -13.294], [-3.135, 4.373, -13.268], [-5.891, 4.314, -12.566], [-8.286, 0.435, -12.423], [-5.871, 1.678, -12.373], [-8.337, 3.029, -12.228], [-1.476, 3.077, -11.439], [-0.983, 0.438, -11.495], [-4.049, 2.993, -11.4], [-5.026, 0.22, -10.333], [-8.103, 3.141, -10.148], [-8.168, 5.163, -10.085], [-4.794, 3.669, -9.595], [-0.261, 0.51, -9.496], [-3.538, 0.87, -9.354], [-0.167, 2.605, -9.411], [-6.461, 2.664, -9.298], [-2.746, 2.772, -9.267], [-6.514, 0.617, -9.17], [-0.105, 5.16, -7.558], [-9.721, 3.182, -7.543], [-3.268, 5.236, -7.51], [-3.146, 3.266, -7.432], [-6.502, 3.189, -7.4], [-6.503, 5.137, -7.238], [-8.207, 0.574, -6.582], [-1.651, 0.619, -6.576], [-4.854, 0.627, -6.522], [-4.806, 2.611, -6.558], [-8.143, 2.556, -6.53], [-1.569, 2.59, -6.48], [-4.849, -0.006, -4.635], [-4.853, 3.243, -4.691], [-1.622, 0.012, -4.671], [-1.611, 3.259, -4.66], [-8.112, -0.008, -4.655], [-8.102, 3.238, -4.69], [-6.478, 2.62, -3.74], [-6.478, 0.64, -3.74], [-3.239, 2.62, -3.74], [-3.239, 0.64, -3.74], [0.0, 2.62, -3.74], [0.0, 0.64, -3.74], [-3.239, 0.008, -1.87], [-3.239, 3.253, -1.87], [0.0, 0.008, -1.87], [0.0, 3.253, -1.87], [-6.478, 0.008, -1.87], [-6.478, 3.253, -1.87], [-4.858, 2.62, -0.935], [-4.858, 0.64, -0.935], [-1.619, 2.62, -0.935], [-1.619, 0.64, -0.935], [-8.097, 2.62, -0.935], [-8.097, 0.64, -0.935], [-1.619, 0.008, 0.935], [-1.619, 3.253, 0.935], [-8.097, 0.008, 0.935], [-8.097, 3.253, 0.935], [-4.858, 0.008, 0.935], [-4.858, 3.253, 0.935], [-3.239, 2.62, 1.87], [-3.239, 0.64, 1.87], [0.0, 2.62, 1.87], [0.0, 0.64, 1.87], [-6.478, 2.62, 1.87], [-6.478, 0.64, 1.87], [0.0, 0.008, 3.74], [0.0, 3.253, 3.74], [-6.478, 0.008, 3.74], [-6.478, 3.253, 3.74], [-3.239, 0.008, 3.74], [-3.239, 3.253, 3.74], [-1.62, 2.614, 4.66], [-1.621, 0.634, 4.679], [-8.1, 2.611, 4.644], [-8.104, 0.635, 4.666], [-4.852, 2.614, 4.668], [-4.853, 0.632, 4.687], [-8.151, 5.215, 6.522], [-1.63, 5.21, 6.534], [-4.823, 5.214, 6.553], [-8.116, 3.239, 6.513], [-1.616, 3.233, 6.534], [-4.807, 3.229, 6.556], [-6.479, 2.591, 7.367], [-6.499, 0.619, 7.392], [-0.002, 2.589, 7.454], [-0.034, 0.61, 7.511], [-3.192, 2.585, 7.501], [-3.214, 0.602, 7.542], [-6.573, 5.183, 9.218], [-6.464, 3.212, 9.244], [-9.7, 3.239, 9.308], [-0.116, 5.208, 9.388], [-3.153, 5.171, 9.414], [-3.125, 3.184, 9.416], [-4.823, 2.464, 10.055], [-4.903, 0.504, 10.107], [-8.065, 2.661, 10.178], [-8.157, 0.649, 10.187], [-1.519, 2.599, 10.416], [-1.641, 0.63, 10.53], [-5.274, 5.029, 11.853], [-5.162, 2.995, 11.89], [-0.689, 3.484, 11.989], [-8.36, 0.609, 12.097], [-7.825, 2.702, 12.221], [-1.771, 0.066, 12.484], [-6.155, 2.342, 13.435], [-9.277, 3.435, 13.474], [-3.626, 3.223, 13.631], [-6.762, 5.057, 13.841], [-3.933, 0.588, 13.825], [-9.364, 0.996, 14.382], [-1.666, 4.422, 14.949], [-2.101, 1.886, 15.385], [-7.439, 3.204, 15.664], [-4.905, 1.973, 15.894], [-4.925, 4.556, 16.015], [-7.34, 0.631, 16.334], [-0.199, 3.151, 16.87], [-0.302, 0.546, 17.004], [-2.975, 0.586, 17.587], [-2.934, 3.214, 17.598], [-5.639, 3.169, 18.342], [-5.6, 0.558, 18.428], [-8.069, 1.871, 18.57], [-8.089, 4.447, 18.529], [-1.031, 4.485, 19.233], [-1.07, 1.887, 19.26], [-3.749, 4.496, 19.984], [-3.755, 1.895, 20.025], [-6.382, 1.892, 20.724], [-6.424, 4.495, 20.775], [-8.878, 0.581, 20.861], [-8.889, 3.194, 20.888], [-1.848, 0.584, 21.619], [-1.855, 3.191, 21.632], [-4.487, 0.578, 22.407], [-4.485, 3.197, 22.4], [-7.172, 3.182, 23.169], [-7.168, 0.568, 23.149], [-9.626, 1.883, 23.244], [-9.655, 4.502, 23.313], [-2.581, 4.495, 23.997], [-2.608, 1.872, 24.044], [-5.286, 4.485, 24.758], [-5.292, 1.876, 24.803]]}}], "notes_on_the_results": {"notes": ["at electron barriers under 0.37 eV the Fermi level is inside r²SCAN's own conduction band, whose electrons may hold the barrier up", "the search could add or remove atoms at the chemical potentials given, as if from a reservoir, and the interface energy includes what that gained; had the two crystals been their only source, with pure elements left over, the same cells would give 1.27 J/m², or less if those elements reacted in turn"]}, "run_times": ["structure search with the learned potential PET-MAD, 3 runs (150 to 156 atoms): 690 to 934 s each on 16 vCPUs (AMD EPYC).", "r²SCAN relaxation in our DFT code, 3 runs (150 to 156 atoms): 294 to 389 s each on 16 vCPUs (AMD EPYC, Intel Xeon).", "r²SCAN single point in our DFT code (150 atoms): 1,061 s on 16 vCPUs (AMD EPYC).", "r²SCAN single point in our DFT code, 2 runs (155 to 156 atoms): 491 to 514 s each on 16 vCPUs (AMD EPYC, Intel Xeon)."]}